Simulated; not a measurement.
{"formula": "CuP10", "space_group": "P-1", "property": "point defect", "of": {"defect": "N on P's site", "site": ["P", "2i", 0.2504, 0.9054, 0.5453]}, "method": {"name": "HSE06 supercell at one k-point, with the atoms held where r²SCAN+rVV10 left them after a search in PBEsol, and corrected for its size", "program": "VASP 6.6.1, with our DFT code for the band gap and the permittivities, and pydefect 0.10.1 for the correction"}, "notes": ["VASP then ran HSE06 on one of the defect's structures and on the perfect cell, with the atoms held. Those are the states that were stable in r²SCAN or might become so, and the hybrid hasn't tested any other charge. The valence-band top is the perfect cell's highest level, moved by r²SCAN's step from its k-point to the true top, and the gap of 1.7 eV is HSE06's by our DFT code.", "An electron that might trap itself beside it wasn't sought. Only the nearest neighbours are listed, so longer bonds may be left out.", "The remaining notes are on the crystal's structure and ground state.", "The gap in r²SCAN+rVV10 is typically 20 to 30% too narrow, by our tests."], "structure": {"cell": {"a": 7.114, "b": 11.495, "c": 11.83, "alpha": 68.08, "beta": 83.5, "gamma": 84.02}, "sites": [["Cu", "2i", 0.2294, 0.1176, 0.468], ["Cu", "2i", 0.2262, 0.823, 0.7524], ["P", "2i", 0.0542, 0.3203, 0.9201], ["P", "2i", 0.0547, 0.5482, 0.6916], ["P", "2i", 0.0619, 0.8305, 0.462], ["P", "2i", 0.0672, 0.1018, 0.2005], ["P", "2i", 0.1626, 0.8968, 0.2638], ["P", "2i", 0.1672, 0.6307, 0.5004], ["P", "2i", 0.1725, 0.1276, 0.0086], ["P", "2i", 0.1848, 0.355, 0.7338], ["P", "2i", 0.2258, 0.4393, 0.9776], ["P", "2i", 0.2491, 0.2044, 0.259], ["P", "2i", 0.2504, 0.9054, 0.5453], ["P", "2i", 0.239, 0.6117, 0.795], ["P", "2i", 0.4796, 0.4271, 0.2918], ["P", "2i", 0.4892, 0.6497, 0.0567], ["P", "2i", 0.4766, 0.9063, 0.2677], ["P", "2i", 0.4881, 0.1594, 0.5327], ["P", "2i", 0.4794, 0.6381, 0.5127], ["P", "2i", 0.4849, 0.1471, 0.0131], ["P", "2i", 0.4925, 0.8862, 0.7923], ["P", "2i", 0.5002, 0.6278, 0.2487]], "relaxed_in": "r²SCAN+rVV10", "starting_structure": "a calculated one from the Materials Project"}, "values": {"host_band_gap_eV": 1.67, "stable_charges": [0], "transition_levels": []}, "ground_state": {"method": "r²SCAN+rVV10", "program": "our DFT code", "energy_above_hull_meV_per_atom": 0, "magnetic_order": "none"}, "notes_on_the_results": {"notes": ["Charges from +2 to −2 were calculated, in a supercell of 88 atoms whose images lie 12.9 Å apart. There, at one mean-value k-point, away from Γ, VASP relaxed 17 defect structures with PBEsol, and then, with r²SCAN+rVV10, the best at each charge that the defect held. A relaxation stops, often at its first step in the second functional, once it is predicted to gain under 4 meV more in the first or 8 meV in the second, and that gain is counted. One that runs out of steps may have up to 50 meV left. The size correction (after Kumagai and Oba) uses a static permittivity of 7.8 to 12.4 by axis. Of three sites it is on the one that is lowest at a charge of 0, by 0.10 and 0.25 eV in PBEsol. Its other charges were started only there, and on another site its levels may differ. Of the 20 sites that P has, only three were calculated.", "The defect is neutral at every Fermi level, with no level found in the gap. No positive state was found to be stable in the gap. No negative state was found to be stable in the gap.", "Counting from the valence-band top, the study from r²SCAN+rVV10's energies, in the same gap, has no level in the gap.", "At a charge of 0, it has 2 P at 1.72 Å and 2 Cu at 2.14 Å, where P had 2 P at 2.17 Å and 2 Cu at 2.26 Å, and lies 0.3 Å off the site."], "on_the_method": {"known_error": "This sort of defect wasn't checked systematically, but donors' levels deeper than 0.1 eV were 0.3 eV from measured ones on average, and anion vacancies' 0.5 eV."}}, "run_times": {"this_property": ["Our DFT code, r²SCAN single point, 2 runs (44 atoms): 15 s (12 k-points) and 27 s (54 k-points) on 16 vCPUs (AMD EPYC).", "Our DFT code, r²SCAN single point with band energies, 3 runs (44 atoms, 12 k-points): from 28 s (bands at 45 k-points) to 51 s (bands at 84 k-points) on 16 vCPUs (AMD EPYC), summing to 1.9 min.", "Our DFT code, HSE06 single point with band energies (44 atoms, 8 k-points, bands at 5 k-points): 7.0 min on 32 vCPUs (AMD EPYC).", "Our DFT code, r²SCAN single point with band energies (44 atoms, 24 k-points, bands at 4 k-points): 15 s on 16 vCPUs (AMD EPYC).", "Our DFT code, r²SCAN DFPT Γ-point phonons, permittivity and Born charges with their ground state (44 atoms, 36 k-points, further k-points of its own for the field's response): 10 min on 16 vCPUs (AMD EPYC).", "pydefect, finite-size charge corrections, 12 runs: 2 to 3 s each on 4 vCPUs (AMD EPYC), summing to 28 s.", "Its runs, timed or not, include those on the perfect crystal, and the semilocal search for the defect's structures."]}}